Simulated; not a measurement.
{"formula": "MgAuGa3", "space_group": "P2_1/m", "property": "Mössbauer parameters", "of": {"nucleus": "197Au"}, "method": {"name": "r²SCAN", "program": "dft", "known_error": "Those of linear gold(I) were 11 to 38% too small, and those of square-planar gold(III) up to 1.9 mm/s off, most of all where the measured one is near zero."}, "notes": ["Spin–orbit coupling is left out, which can move the gradients at and beside Au. In our tests it moved some heavy elements' by next to nothing, and Bi's in Bi₂Se₃ by over half.", "The line was fitted to shifts from −1.47 to +2.45 mm/s, so one outside that range may be further off."], "structure": {"cell": {"a": 5.46, "b": 5.296, "c": 6.275, "beta": 97.68}, "sites": [["Mg", "2e", 0.1309, 0.25, 0.3905], ["Au", "2e", 0.6664, 0.25, 0.5441], ["Ga", "2e", 0.9512, 0.25, 0.9071], ["Ga", "4f", 0.3693, 0.0049, 0.8193]], "relaxed_in": "r²SCAN", "starting_structure": "a calculated one from the Alexandria database"}, "values": {"sites": {"Au": {"isomer_shift_mm_per_s": null, "quadrupole_splitting_mm_per_s": -1.36, "Vzz_1e21_V_per_m2": -12.7, "asymmetry": 0.22, "Vzz_axis": "at 21° to its shortest bond (to Ga)"}}}, "ground_state": {"method": "r²SCAN", "program": "dft", "energy_above_hull_meV_per_atom": 56, "magnetic_order": "none"}, "notes_on_the_results": {"notes": ["The parameters are for atoms at rest. Velocities are for the γ ray of 77.3 keV. The splitting has the sign of eQVzz, for the ground level's tabulated quadrupole moment Q of +547 mb (Stone, IAEA, INDC(NDS)-0833, 2021).", "At Au the isomer shift comes out as +3.86 mm/s.", "By Löwdin's projections in the DFT code, Au's d orbitals hold 9.63 electrons, and dxy + dx²−y² − (dxz + dyz)/2 − dz² is +0.07, with z along the axis of Vzz. These counts move charge from anions to cations, so they compare only between sites with like neighbours, and to about 0.03 electron. A positive imbalance makes Vzz more positive, but uneven p orbitals, which aren't counted, often outweigh it.", "The isomer shift is against a source in Pt, from the density at the nucleus by a straight line that is fitted to the measured shifts of 12 sites. It misses those by nearly a fifth of their range, so the shift isn't given as a value."]}, "run_times": {"this_property": ["r²SCAN single point with electric field gradients (10 atoms, 2,200 k-points): 2.0 min on 16 vCPUs (Intel Xeon).", "r²SCAN single point with electric field gradients on a coarser k-mesh as a check (10 atoms, 1,008 k-points): 2.2 min on 4 vCPUs (Intel Xeon).", "r²SCAN single point (10 atoms, 504 k-points): 16 s on 16 vCPUs (AMD EPYC).", "Together these used 45 vCPU-minutes."]}}